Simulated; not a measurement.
{"formula": "ScMgAg2", "space_group": "Fm-3m", "property": "relaxed structure and formation energy", "method": {"name": "r²SCAN", "program": "dft", "known_error": "On alloys and other crystals with few anions or none in our tests, it missed measured formation enthalpies by 0.05 eV per atom and volumes by 1.5% on average. Its competing phases and elements may have used one too. Put on one zero, their energies agreed within 0.13 meV per atom in nine of ten, but about one magnetic run in fifty ended in another state."}, "notes": ["A learned potential took the relaxation's first steps, and DFT finished it. No distortion of lower symmetry was looked for, except any that an order of spins or orbitals brings, so the crystal may be unstable against one.", "The hull is built from a list of measured and predicted phases of these elements, in the same method. Most of those were relaxed by a learned potential and then loosely by DFT, which in a few left the potential's cell as it was.", "In our tests the cohesive energies of 22 transition metals missed by 0.4 eV per atom on average, and a compound carries its elements' errors in proportion.", "The states at the Fermi level are averaged over about 0.1 eV.", "The formation energy is relative to hcp Sc (ferromagnetic in r²SCAN, unlike the real metal; the moments lower it by about 40 meV per atom), hcp Mg and fcc Ag.", "Our list of phases has no other structure of this formula, so none was compared.", "The relaxed crystal is itself among the listed phases, one from the Materials Project."], "structure": {"cell": {"a": 6.711}, "sites": [["Sc", "4a", 0, 0, 0], ["Mg", "4b", 0.5, 0.5, 0.5], ["Ag", "8c", 0.25, 0.25, 0.25]], "relaxed_in": "r²SCAN", "before_relaxation": {"source": "a calculated one from the Open Quantum Materials Database", "space_group": "Fm-3m", "cell": {"a": 6.725}, "sites": [["Sc", "4a", 0, 0, 0], ["Mg", "4b", 0.5, 0.5, 0.5], ["Ag", "8c", 0.25, 0.25, 0.25]]}}, "values": {"formation_energy_eV_per_atom": -0.263, "energy_above_hull_meV_per_atom": 0, "cohesive_energy_eV_per_atom": 3.13, "band_gap_eV": 0.0, "states_at_fermi_level_per_eV_per_atom": 0.61, "unenhanced_sommerfeld_coefficient_mJ_per_K2_per_mol_of_atoms": 1.43, "density_g_per_cm3": 6.26, "volume_Å3_per_atom": 18.89, "magnetic_order": "none", "dimensions_of_bonding": 3, "is_polar": false, "nearest_neighbours_Å": {"Mg–Ag": 2.91, "Sc–Ag": 2.91}, "neighbours": {"Sc": "8 Ag at 2.91 Å and 6 Mg at 3.36 Å", "Mg": "8 Ag at 2.91 Å and 6 Sc at 3.36 Å", "Ag": "4 Mg at 2.91 Å, 4 Sc at 2.91 Å and 6 Ag at 3.36 Å"}, "lowest_mixture_of_other_formulas": [{"formula": "Sc2MgAg3", "space_group": "P4/mmm", "share_of_atoms": 0.75, "formation_energy_eV_per_atom": -0.248, "structure_is_from": "Alexandria"}, {"formula": "MgAg", "space_group": "Pm-3m", "share_of_atoms": 0.25, "formation_energy_eV_per_atom": -0.211, "structure_is_from": "the Materials Project"}], "energy_above_that_mixture_meV_per_atom": -25}, "notes_on_the_results": {"notes": ["No lower state came from starting with parallel or opposed spins."]}, "run_times": {"relaxation_and_ground_state": ["The learned potential PET-MAD, first guess at the structure, which DFT may not use (4 atoms): 10 s on 4 vCPUs (AMD EPYC).", "r²SCAN single point, 8 runs: from 5 s (4 atoms, 432 k-points, light settings) to 14 s (8 atoms, 256 k-points, spin-polarised, light settings) on 4 vCPUs (AMD EPYC), summing to 62 s.", "r²SCAN relaxation, 2 runs (4 atoms, 5 steps): 6 s (8×8×8 k-mesh) and 18 s (14×14×14 k-mesh) on 4 vCPUs (AMD EPYC).", "r²SCAN single point with band energies (4 atoms, 9×9×9 k-mesh, bands at 108 k-points): 9 s on 4 vCPUs (AMD EPYC).", "Together these used 7.0 vCPU-minutes."]}}